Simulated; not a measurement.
{"formula": "Ta4FeZn", "space_group": "P4/mcc", "property": "electric field gradients and quadrupole couplings", "method": {"name": "r²SCAN", "program": "dft", "known_error": "In our tests on 74 crystals, none a known magnet or with a U, 83 quadrupole couplings lay typically 10% from the measured ones, but small ones can be far off, and in four salts with nearly degenerate d orbitals Fe's Mössbauer splittings were mostly 1.6 to 3 times too large."}, "notes": ["The gradients are for atoms at rest. Vzz is the tensor's principal value of largest size. A coupling is the size of eQVzz/h, for the isotope's tabulated quadrupole moment Q (Stone, IAEA, INDC(NDS)-0833, 2021).", "Spin–orbit coupling is left out, which can move the gradients at and beside Ta. In our tests it moved some heavy elements' by next to nothing, and Bi's in Bi₂Se₃ by over half.", "The gradients are those of the magnetic state, whose order, uneven filling of the orbitals or slight distortion can give a site a gradient or an asymmetry that the structure's symmetry forbids. Where it makes a site's atoms differ, the largest is given. An NQR line leaves out the hyperfine field of that order, which would split it.", "The remaining notes are on the crystal's structure and ground state.", "r²SCAN puts the magnetic metals Cr, Fe and Co too low in energy beside many of their compounds, so one that has been made can seem unstable, most of all where that element is among its competing phases.", "r²SCAN can give a metal moments that are too large, or that the real one lacks, and can choose the wrong order."], "caution": "Some of these results are doubtful; see the notes after them.", "structure": {"cell": {"a": 6.26, "c": 4.962}, "sites": [["Ta", "8m", 0.1482, 0.3335, 0], ["Fe", "2a", 0, 0, 0.25], ["Zn", "2c", 0.5, 0.5, 0.25]], "relaxed_in": "r²SCAN", "starting_structure": "a calculated one from the Alexandria database"}, "values": {"sites": {"Ta": {"Vzz_1e21_V_per_m2": 11.6, "asymmetry": 0.16, "isotope": "181Ta", "quadrupole_coupling_size_MHz": 891, "highest_NQR_line_MHz": 191}, "Fe": {"Vzz_1e21_V_per_m2": 0.44, "asymmetry": 0.0}, "Zn": {"Vzz_1e21_V_per_m2": 2.29, "asymmetry": 0.0, "Vzz_axis": "along c (towards a neighbouring Zn)", "isotope": "67Zn", "quadrupole_coupling_size_MHz": 6.76, "highest_NQR_line_MHz": 2.03}}}, "ground_state": {"method": "r²SCAN", "program": "dft", "energy_above_hull_meV_per_atom": 67, "magnetic_order": "antiferromagnetic"}, "notes_on_the_results": {"notes": ["At Ta and Fe, a coarser mesh of k-points may change the gradient by up to a quarter, or by 0.04 × 10²¹ V/m² where it is small."]}, "run_times": {"this_property": ["r²SCAN single point with electric field gradients, 2 runs (24 atoms, spin-polarised): 42 s (250 k-points) and 66 s (450 k-points) on 16 vCPUs (AMD EPYC)."]}}